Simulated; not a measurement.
{"material": "amorphous Mg₁O₀.₆₁N₀.₂₆ on Si", "family": "amorphous insulators on silicon, germanium and other cubic channels", "design": {"channel": "Si", "host": "Mg", "guest": null, "share": 0.5, "nitrogen": 0.3}, "what": "one periodic stack of amorphous Mg₁O₀.₆₁N₀.₂₆ and Si(001), with two interfaces", "formula": "Mg83N26O60Si88", "method": "A stack is periodic, with two abrupt interfaces on Si(001), and has no native oxide, interlayer, hydrogen or fixed charge. The insulator has just enough extra anions to take the electrons of the faces' cut bonds. The insulator was melted and quenched between the faces by the learned potential PET-MAD, with every mass set to 25 u, under restraints that keep the channel whole, its back bonds free of anions, the anions apart and the film unpolarised. Then r²SCAN relaxed it for up to about eight steps at one k-point, with the channel's inner planes held, and lined up the two sides by the potentials at their atoms. The insulator's edges are medians over 6 cells of the glass alone, which PET-MAD quenched and r²SCAN relaxed. They are from PBE0 with 1/ε∞ of exact exchange, in one snapshot of PET-MAD's zero-point and 300 K vibrations. The channel's edges are HSE06's at r²SCAN's lattice, with the valence edge raised as spin–orbit coupling raises r²SCAN's. The code is our DFT code, but for the channel's lattice and spin–orbit shift and the glass's ε∞, which are VASP's.", "check_against_measurements": {"summary": "This method failed its check, against internal photoemission from one group on 12 channels and photoemission from seven groups on silicon. Between channels, a change in the insulator's conduction edge over the channel's valence edge was 0.68 eV off (root mean square), where 0.5 was allowed and predicting no change gives 0.70. A change of insulator was 0.69 eV off for electrons, against 0.64, and 0.87 for holes, against 0.92. Without silica, both were about twice as far off as predicting no change. Against internal photoemission, the conduction edges of insulators other than silica lay 0.5 eV too low on silicon, on average, and 0.5 eV too high on germanium. Barriers for holes were 0.7 eV too high on average, and Al₂O₃'s and HfO₂'s on silicon 0.9 to 2.3 eV too high. Nine of the alloy channels weren't compared, SiGe among them. The channel's gap, which the barrier for electrons subtracts, is unchecked, as are the density, the permittivity and the bonds.", "properties": {}}, "caveats": ["The potential feels no long-range field, and it sets where the ions near the interface end up, and so the interface's dipole. Melting eight pairs again in r²SCAN moved their mean barriers by up to 0.7 eV, and the standard errors leave that out.", "A stack has a gap if r²SCAN gives it over 0.3 eV at its one k-point. The others are averaged in, and the mean is unsound if they are the majority.", "By our own rule, a cell is partly crystallised if its cations' strongest Bragg peak is over half a perfect crystal's. Glassy ones have 0.15 to 0.4 of it, and some lie between.", "The hybrid's gaps of these glasses can miss those of real films by about 2 eV either way. Silica's is 9.9 eV against a measured 8.9 (Afanas'ev and Stesmans, 2000)."], "against_photoemission": "This very pair wasn't compared. In the check's MgO on Si, the insulator's conduction edge over the channel's valence edge is 0.80 eV below one group's measured value, and the barrier for holes is 0.31 eV above what follows from that group's gap of the insulator. Nitrogen moves the valence edge, and this design may miss by another amount.", "this_stack": {"electron_barrier_ev": null, "hole_barrier_ev": null, "r2scan_gap_at_one_k_point_ev": 0.017}, "mean_of_all_stacks": {"electron_barrier_ev": null, "hole_barrier_ev": null, "percent_with_a_gap": 40.0}, "partly_crystallised": false, "strongest_bragg_peak_of_the_cations": 0.226, "mean_atom_of_the_channel_faces": {"bonds_to_insulator_anions": 1.75, "bonds_to_insulator_cations": 0.25, "bonds_along_the_face": 0.25, "share_with_under_four_bonds": 0.0}, "largest_force_left_ev_angstrom": 0.084, "quench_ps": 14.1, "structure_from_learned_potential": {"lattice_angstrom": [[10.88, 0.0, 0.0], [0.0, 10.88, 0.0], [0.0, 0.0, 33.375]], "sites_fractional": [["Si", 0.9787, 0.9706, 0.4129], ["Si", 0.2714, 0.2611, 0.4073], ["Si", 0.9726, 0.4714, 0.4179], ["Si", 0.2867, 0.7987, 0.403], ["Si", 0.4576, 0.9535, 0.4047], ["Si", 0.7521, 0.2756, 0.4083], ["Si", 0.4775, 0.4836, 0.402], ["Si", 0.7611, 0.7723, 0.4143], ["Si", 0.1159, 0.3713, 0.3716], ["Si", 0.3741, 0.1174, 0.3666], ["Si", 0.1209, 0.8794, 0.3662], ["Si", 0.3699, 0.6326, 0.3656], ["Si", 0.6263, 0.3816, 0.3631], ["Si", 0.8707, 0.1229, 0.3719], ["Si", 0.6251, 0.8718, 0.3676], ["Si", 0.8743, 0.6254, 0.3734], ["Si", 0.9967, 0.2455, 0.3286], ["Si", 0.2462, 0.0004, 0.3251], ["Si", 0.9987, 0.7447, 0.3281], ["Si", 0.2424, 0.4982, 0.3279], ["Si", 0.5002, 0.2472, 0.326], ["Si", 0.7484, 0.0026, 0.3277], ["Si", 0.5025, 0.7495, 0.3255], ["Si", 0.756, 0.5078, 0.3265], ["Si", 0.125, 0.125, 0.2852], ["Si", 0.375, 0.375, 0.2852], ["Si", 0.125, 0.625, 0.2852], ["Si", 0.375, 0.875, 0.2852], ["Si", 0.625, 0.125, 0.2852], ["Si", 0.875, 0.375, 0.2852], ["Si", 0.625, 0.625, 0.2852], ["Si", 0.875, 0.875, 0.2852], ["Si", 0.0, 0.0, 0.2445], ["Si", 0.25, 0.25, 0.2445], ["Si", 0.0, 0.5, 0.2445], ["Si", 0.25, 0.75, 0.2445], ["Si", 0.5, 0.0, 0.2445], ["Si", 0.75, 0.25, 0.2445], ["Si", 0.5, 0.5, 0.2445], ["Si", 0.75, 0.75, 0.2445], ["Si", 0.125, 0.375, 0.2037], ["Si", 0.375, 0.125, 0.2037], ["Si", 0.125, 0.875, 0.2037], ["Si", 0.375, 0.625, 0.2037], ["Si", 0.625, 0.375, 0.2037], ["Si", 0.875, 0.125, 0.2037], ["Si", 0.625, 0.875, 0.2037], ["Si", 0.875, 0.625, 0.2037], ["Si", 0.0, 0.25, 0.163], ["Si", 0.25, 0.0, 0.163], ["Si", 0.0, 0.75, 0.163], ["Si", 0.25, 0.5, 0.163], ["Si", 0.5, 0.25, 0.163], ["Si", 0.75, 0.0, 0.163], ["Si", 0.5, 0.75, 0.163], ["Si", 0.75, 0.5, 0.163], ["Si", 0.125, 0.125, 0.1222], ["Si", 0.375, 0.375, 0.1222], ["Si", 0.125, 0.625, 0.1222], ["Si", 0.375, 0.875, 0.1222], ["Si", 0.625, 0.125, 0.1222], ["Si", 0.875, 0.375, 0.1222], ["Si", 0.625, 0.625, 0.1222], ["Si", 0.875, 0.875, 0.1222], ["Si", 0.9971, 0.9965, 0.0796], ["Si", 0.2471, 0.2549, 0.0814], ["Si", 0.995, 0.5039, 0.0826], ["Si", 0.2453, 0.7577, 0.0803], ["Si", 0.498, 0.0025, 0.0815], ["Si", 0.75, 0.2514, 0.0813], ["Si", 0.4954, 0.5004, 0.0804], ["Si", 0.7534, 0.7518, 0.0805], ["Si", 0.1208, 0.3856, 0.0419], ["Si", 0.3665, 0.1242, 0.0417], ["Si", 0.1222, 0.8768, 0.0356], ["Si", 0.3643, 0.6274, 0.0397], ["Si", 0.623, 0.3733, 0.0406], ["Si", 0.8715, 0.126, 0.0398], ["Si", 0.6324, 0.8865, 0.0411], ["Si", 0.8804, 0.6267, 0.039], ["Si", 0.016, 0.2402, 0.0026], ["Si", 0.225, 0.0313, 0.9938], ["Si", 0.0406, 0.7053, 0.9959], ["Si", 0.201, 0.5438, 0.9996], ["Si", 0.5063, 0.2328, 0.001], ["Si", 0.7238, 0.0369, 0.9945], ["Si", 0.5166, 0.7404, 0.0059], ["Si", 0.7304, 0.5191, 0.0002], ["Mg", 0.5036, 0.2796, 0.5569], ["Mg", 0.5068, 0.5895, 0.5562], ["Mg", 0.2016, 0.0369, 0.7064], ["N", 0.2696, 0.5501, 0.669], ["N", 0.4901, 0.7819, 0.8492], ["Mg", 0.9678, 0.3671, 0.8446], ["Mg", 0.872, 0.2906, 0.761], ["Mg", 0.0243, 0.2932, 0.5711], ["O", 0.7906, 0.1494, 0.5046], ["O", 0.2845, 0.523, 0.8586], ["O", 0.4955, 0.7892, 0.9592], ["N", 0.7998, 0.1501, 0.6648], ["O", 0.0357, 0.0517, 0.68], ["Mg", 0.6303, 0.0893, 0.4818], ["Mg", 0.131, 0.683, 0.6779], ["Mg", 0.8702, 0.6137, 0.9226], ["Mg", 0.384, 0.4319, 0.6307], ["Mg", 0.587, 0.3927, 0.9322], ["Mg", 0.1482, 0.8585, 0.9272], ["Mg", 0.2301, 0.5195, 0.5497], ["Mg", 0.6829, 0.2387, 0.7045], ["N", 0.5257, 0.3946, 0.8163], ["O", 0.2603, 0.2274, 0.4547], ["Mg", 0.4722, 0.9797, 0.9633], ["O", 0.6725, 0.927, 0.5163], ["O", 0.0341, 0.496, 0.4613], ["Mg", 0.3462, 0.5672, 0.9124], ["O", 0.2471, 0.765, 0.4488], ["O", 0.5179, 0.5428, 0.9092], ["N", 0.0103, 0.7264, 0.9468], ["Mg", 0.3302, 0.0953, 0.8983], ["N", 0.8258, 0.935, 0.596], ["O", 0.0672, 0.4505, 0.5462], ["Mg", 0.9193, 0.5084, 0.729], ["Mg", 0.1113, 0.5923, 0.8971], ["O", 0.015, 0.9352, 0.5241], ["Mg", 0.6881, 0.0491, 0.778], ["O", 0.0897, 0.2016, 0.523], ["O", 0.17, 0.0937, 0.7593], ["Mg", 0.6952, 0.7814, 0.8547], ["Mg", 0.9741, 0.474, 0.6382], ["N", 0.0715, 0.7494, 0.6204], ["O", 0.7984, 0.8508, 0.6794], ["O", 0.6272, 0.6812, 0.5882], ["Mg", 0.5435, 0.5592, 0.85], ["Mg", 0.2963, 0.7131, 0.8405], ["Mg", 0.9776, 0.2286, 0.682], ["N", 0.0258, 0.9723, 0.8999], ["N", 0.547, 0.3396, 0.6658], ["Mg", 0.9719, 0.824, 0.57], ["O", 0.1241, 0.311, 0.823], ["Mg", 0.0003, 0.0424, 0.7667], ["O", 0.8738, 0.2103, 0.5814], ["O", 0.9445, 0.885, 0.7486], ["Mg", 0.1114, 0.9176, 0.6441], ["Mg", 0.3334, 0.8112, 0.5464], ["O", 0.4884, 0.9854, 0.4531], ["Mg", 0.0343, 0.1463, 0.9267], ["Mg", 0.6864, 0.463, 0.7861], ["Mg", 0.8173, 0.7892, 0.7763], ["N", 0.6798, 0.0758, 0.8414], ["Mg", 0.5135, 0.7872, 0.787], ["N", 0.0257, 0.3467, 0.7287], ["N", 0.8754, 0.8688, 0.4314], ["O", 0.2789, 0.9623, 0.5175], ["Mg", 0.6528, 0.0995, 0.9099], ["O", 0.9493, 0.2839, 0.962], ["Mg", 0.8758, 0.6125, 0.8312], ["Mg", 0.9332, 0.0817, 0.6184], ["O", 0.751, 0.4137, 0.7293], ["Mg", 0.7554, 0.0817, 0.5594], ["O", 0.919, 0.6291, 0.7726], ["Mg", 0.147, 0.0467, 0.5479], ["Mg", 0.6678, 0.2752, 0.8432], ["Mg", 0.2751, 0.3372, 0.8533], ["O", 0.7967, 0.4627, 0.624], ["Mg", 0.2948, 0.7984, 0.7474], ["Mg", 0.3544, 0.092, 0.4853], ["O", 0.6824, 0.2774, 0.9026], ["O", 0.0593, 0.0243, 0.4497], ["O", 0.9428, 0.2267, 0.8819], ["Mg", 0.9632, 0.0944, 0.4973], ["O", 0.215, 0.2363, 0.9021], ["Mg", 0.443, 0.2342, 0.7899], ["Mg", 0.42, 0.5874, 0.7037], ["N", 0.6275, 0.4516, 0.5311], ["O", 0.9667, 0.5991, 0.6815], ["Mg", 0.368, 0.9272, 0.6514], ["O", 0.6632, 0.2417, 0.4452], ["Mg", 0.1135, 0.155, 0.852], ["Mg", 0.902, 0.7451, 0.6496], ["N", 0.3452, 0.1154, 0.673], ["N", 0.1819, 0.8114, 0.8043], ["O", 0.8565, 0.3735, 0.4269], ["Mg", 0.4237, 0.2647, 0.7065], ["O", 0.3798, 0.3684, 0.4106], ["O", 0.1245, 0.0566, 0.6044], ["Mg", 0.5346, 0.7526, 0.6321], ["N", 0.9517, 0.5185, 0.8792], ["Mg", 0.0087, 0.5978, 0.5176], ["Mg", 0.1894, 0.4187, 0.7047], ["Mg", 0.8848, 0.8711, 0.9249], ["Mg", 0.161, 0.2733, 0.7675], ["O", 0.6199, 0.632, 0.9974], ["O", 0.4397, 0.3092, 0.9637], ["N", 0.1397, 0.1603, 0.9836], ["O", 0.7529, 0.7487, 0.9102], ["O", 0.3731, 0.8129, 0.6043], ["N", 0.2272, 0.847, 0.6918], ["N", 0.6849, 0.7267, 0.4549], ["Mg", 0.4801, 0.0113, 0.7172], ["O", 0.4849, 0.2056, 0.5031], ["Mg", 0.1443, 0.867, 0.4883], ["N", 0.5942, 0.1171, 0.9814], ["Mg", 0.0317, 0.8865, 0.8424], ["Mg", 0.8673, 0.082, 0.8548], ["O", 0.2318, 0.4928, 0.9529], ["N", 0.2882, 0.9729, 0.9517], ["Mg", 0.2609, 0.6768, 0.6175], ["O", 0.4089, 0.9267, 0.765], ["Mg", 0.2532, 0.304, 0.9542], ["O", 0.3596, 0.5534, 0.5866], ["Mg", 0.7554, 0.5548, 0.5707], ["Mg", 0.1393, 0.3538, 0.4944], ["Mg", 0.8499, 0.3513, 0.9178], ["Mg", 0.4229, 0.3571, 0.4747], ["Mg", 0.6282, 0.5787, 0.4838], ["Mg", 0.7215, 0.816, 0.564], ["O", 0.363, 0.2768, 0.5979], ["N", 0.3461, 0.1219, 0.8365], ["O", 0.0702, 0.3151, 0.6339], ["Mg", 0.3135, 0.6312, 0.4828], ["N", 0.8593, 0.6942, 0.5376], ["O", 0.5561, 0.1583, 0.7443], ["Mg", 0.874, 0.9947, 0.7042], ["Mg", 0.6704, 0.4828, 0.6722], ["Mg", 0.4881, 0.1841, 0.6324], ["Mg", 0.7458, 0.2741, 0.6182], ["O", 0.1877, 0.6929, 0.5249], ["Mg", 0.418, 0.83, 0.9042], ["Mg", 0.6271, 0.6564, 0.9364], ["O", 0.2583, 0.7289, 0.9018], ["Mg", 0.556, 0.8323, 0.4837], ["O", 0.8694, 0.8009, 0.834], ["N", 0.7505, 0.4915, 0.9516], ["O", 0.4558, 0.7095, 0.5127], ["O", 0.2936, 0.4557, 0.4992], ["Mg", 0.2222, 0.1941, 0.6288], ["O", 0.4929, 0.0057, 0.9058], ["O", 0.7757, 0.9965, 0.9507], ["O", 0.812, 0.3532, 0.8123], ["O", 0.0062, 0.0515, 0.8217], ["Mg", 0.7107, 0.9801, 0.6441], ["Mg", 0.7184, 0.313, 0.5011], ["Mg", 0.2679, 0.9945, 0.7973], ["O", 0.503, 0.512, 0.4488], ["Mg", 0.8221, 0.8205, 0.4912], ["Mg", 0.0468, 0.7557, 0.7682], ["O", 0.8358, 0.1183, 0.7511], ["O", 0.5785, 0.6412, 0.6809], ["O", 0.6919, 0.6192, 0.8209], ["O", 0.4085, 0.6518, 0.7602], ["Mg", 0.6463, 0.8007, 0.7035], ["N", 0.322, 0.3531, 0.7477], ["Mg", 0.3882, 0.4835, 0.7837], ["N", 0.5457, 0.9153, 0.6676], ["O", 0.6143, 0.1743, 0.5885], ["O", 0.6607, 0.8606, 0.761], ["Mg", 0.5036, 0.0021, 0.8453]]}, "structure_after_r2scan": {"lattice_angstrom": [[10.88, 0.0, 0.0], [0.0, 10.88, 0.0], [0.0, 0.0, 33.375]], "sites_fractional": [["Si", 0.9752, 0.9813, 0.4105], ["Si", 0.2782, 0.2538, 0.4082], ["Si", 0.9776, 0.4641, 0.4175], ["Si", 0.2918, 0.7927, 0.4037], ["Si", 0.461, 0.9452, 0.4054], ["Si", 0.7536, 0.2732, 0.4079], ["Si", 0.4769, 0.4812, 0.4024], ["Si", 0.7704, 0.7682, 0.4145], ["Si", 0.1205, 0.3651, 0.3716], ["Si", 0.3796, 0.1119, 0.3666], ["Si", 0.1242, 0.8786, 0.3675], ["Si", 0.3703, 0.6288, 0.3647], ["Si", 0.6276, 0.3815, 0.3635], ["Si", 0.8651, 0.1239, 0.3686], ["Si", 0.6268, 0.8667, 0.3674], ["Si", 0.8811, 0.6207, 0.3725], ["Si", 0.9968, 0.2455, 0.3279], ["Si", 0.2469, 0.9994, 0.3254], ["Si", 0.0008, 0.7462, 0.3287], ["Si", 0.2418, 0.4957, 0.3279], ["Si", 0.5009, 0.2469, 0.3266], ["Si", 0.7462, 0.9986, 0.3272], ["Si", 0.5022, 0.7476, 0.3252], ["Si", 0.7564, 0.5074, 0.3265], ["Si", 0.125, 0.125, 0.2852], ["Si", 0.375, 0.375, 0.2852], ["Si", 0.125, 0.625, 0.2852], ["Si", 0.375, 0.875, 0.2852], ["Si", 0.625, 0.125, 0.2852], ["Si", 0.875, 0.375, 0.2852], ["Si", 0.625, 0.625, 0.2852], ["Si", 0.875, 0.875, 0.2852], ["Si", 0.0, 0.0, 0.2445], ["Si", 0.25, 0.25, 0.2445], ["Si", 0.0, 0.5, 0.2445], ["Si", 0.25, 0.75, 0.2445], ["Si", 0.5, 0.0, 0.2445], ["Si", 0.75, 0.25, 0.2445], ["Si", 0.5, 0.5, 0.2445], ["Si", 0.75, 0.75, 0.2445], ["Si", 0.125, 0.375, 0.2037], ["Si", 0.375, 0.125, 0.2037], ["Si", 0.125, 0.875, 0.2037], ["Si", 0.375, 0.625, 0.2037], ["Si", 0.625, 0.375, 0.2037], ["Si", 0.875, 0.125, 0.2037], ["Si", 0.625, 0.875, 0.2037], ["Si", 0.875, 0.625, 0.2037], ["Si", 0.0, 0.25, 0.163], ["Si", 0.25, 0.0, 0.163], ["Si", 0.0, 0.75, 0.163], ["Si", 0.25, 0.5, 0.163], ["Si", 0.5, 0.25, 0.163], ["Si", 0.75, 0.0, 0.163], ["Si", 0.5, 0.75, 0.163], ["Si", 0.75, 0.5, 0.163], ["Si", 0.125, 0.125, 0.1222], ["Si", 0.375, 0.375, 0.1222], ["Si", 0.125, 0.625, 0.1222], ["Si", 0.375, 0.875, 0.1222], ["Si", 0.625, 0.125, 0.1222], ["Si", 0.875, 0.375, 0.1222], ["Si", 0.625, 0.625, 0.1222], ["Si", 0.875, 0.875, 0.1222], ["Si", 0.9988, 0.996, 0.0798], ["Si", 0.2475, 0.2546, 0.0816], ["Si", 0.9964, 0.5034, 0.0828], ["Si", 0.248, 0.7561, 0.0804], ["Si", 0.4992, 0.002, 0.0815], ["Si", 0.7506, 0.2505, 0.0815], ["Si", 0.4973, 0.4995, 0.0803], ["Si", 0.7541, 0.7512, 0.0807], ["Si", 0.1225, 0.3859, 0.0419], ["Si", 0.3706, 0.1271, 0.042], ["Si", 0.1273, 0.8786, 0.0362], ["Si", 0.3683, 0.6272, 0.0393], ["Si", 0.6263, 0.3737, 0.0403], ["Si", 0.8751, 0.1264, 0.0402], ["Si", 0.6343, 0.8864, 0.041], ["Si", 0.8826, 0.6272, 0.0395], ["Si", 0.0191, 0.2402, 0.0027], ["Si", 0.2322, 0.0349, 0.9942], ["Si", 0.0453, 0.7051, 0.9974], ["Si", 0.204, 0.5443, 0.0005], ["Si", 0.5119, 0.2331, 0.0004], ["Si", 0.7285, 0.0357, 0.9955], ["Si", 0.5229, 0.7377, 0.0054], ["Si", 0.7366, 0.5174, 0.0002], ["Mg", 0.5141, 0.2638, 0.5572], ["Mg", 0.5188, 0.573, 0.5567], ["Mg", 0.2114, 0.0258, 0.706], ["N", 0.2796, 0.5398, 0.6684], ["N", 0.5042, 0.7761, 0.8479], ["Mg", 0.9797, 0.36, 0.8441], ["Mg", 0.8867, 0.2829, 0.7601], ["Mg", 0.0362, 0.2761, 0.5707], ["O", 0.7973, 0.1402, 0.5043], ["O", 0.2813, 0.5226, 0.8648], ["O", 0.5046, 0.7854, 0.9584], ["N", 0.8111, 0.1387, 0.665], ["O", 0.0461, 0.0398, 0.677], ["Mg", 0.6381, 0.0804, 0.482], ["Mg", 0.1373, 0.6708, 0.6774], ["Mg", 0.8822, 0.6105, 0.923], ["Mg", 0.3952, 0.4176, 0.6311], ["Mg", 0.5973, 0.3903, 0.9317], ["Mg", 0.163, 0.8556, 0.9294], ["Mg", 0.2417, 0.5033, 0.5492], ["Mg", 0.6932, 0.2323, 0.7047], ["N", 0.54, 0.3925, 0.8153], ["O", 0.2692, 0.2143, 0.4552], ["Mg", 0.4804, 0.9768, 0.9641], ["O", 0.6864, 0.917, 0.5167], ["O", 0.0393, 0.4889, 0.4608], ["Mg", 0.3582, 0.5724, 0.9159], ["O", 0.2592, 0.7473, 0.4489], ["O", 0.5284, 0.5411, 0.9082], ["N", 0.0183, 0.7262, 0.9477], ["Mg", 0.3447, 0.0953, 0.899], ["N", 0.8399, 0.9178, 0.5958], ["O", 0.0796, 0.4315, 0.5447], ["Mg", 0.9327, 0.5002, 0.7277], ["Mg", 0.1258, 0.5701, 0.8976], ["O", 0.023, 0.9144, 0.5183], ["Mg", 0.7031, 0.0423, 0.7782], ["O", 0.1019, 0.1831, 0.5231], ["O", 0.179, 0.0836, 0.7587], ["Mg", 0.7107, 0.7793, 0.8536], ["Mg", 0.9848, 0.4576, 0.6377], ["N", 0.0836, 0.7368, 0.6187], ["O", 0.8126, 0.8407, 0.6796], ["O", 0.6406, 0.6665, 0.5874], ["Mg", 0.5582, 0.5595, 0.8491], ["Mg", 0.3065, 0.7095, 0.843], ["Mg", 0.9939, 0.2187, 0.6816], ["N", 0.0316, 0.9646, 0.9022], ["N", 0.5573, 0.3281, 0.6655], ["Mg", 0.9845, 0.8083, 0.5689], ["O", 0.1372, 0.3077, 0.8223], ["Mg", 0.0128, 0.0289, 0.77], ["O", 0.886, 0.1914, 0.5808], ["O", 0.9596, 0.8731, 0.7494], ["Mg", 0.1252, 0.9039, 0.6424], ["Mg", 0.353, 0.7942, 0.5471], ["O", 0.4968, 0.9736, 0.4535], ["Mg", 0.0426, 0.1431, 0.9276], ["Mg", 0.7029, 0.4582, 0.7855], ["Mg", 0.828, 0.776, 0.7752], ["N", 0.6954, 0.0691, 0.8413], ["Mg", 0.5237, 0.7831, 0.7861], ["N", 0.0399, 0.3394, 0.7272], ["N", 0.8797, 0.872, 0.4286], ["O", 0.2903, 0.9424, 0.5175], ["Mg", 0.664, 0.0972, 0.9111], ["O", 0.9513, 0.2786, 0.9617], ["Mg", 0.8884, 0.6045, 0.8316], ["Mg", 0.9481, 0.0669, 0.6185], ["O", 0.7639, 0.4047, 0.7281], ["Mg", 0.7648, 0.0664, 0.559], ["O", 0.9328, 0.6158, 0.7725], ["Mg", 0.1546, 0.0267, 0.5458], ["Mg", 0.6821, 0.2699, 0.8426], ["Mg", 0.2846, 0.3433, 0.8539], ["O", 0.8073, 0.4453, 0.6221], ["Mg", 0.3021, 0.7898, 0.7482], ["Mg", 0.3623, 0.0776, 0.486], ["O", 0.6925, 0.2744, 0.9018], ["O", 0.0408, 0.064, 0.4434], ["O", 0.9565, 0.2212, 0.8816], ["Mg", 0.969, 0.088, 0.4962], ["O", 0.226, 0.2344, 0.9019], ["Mg", 0.4535, 0.2288, 0.791], ["Mg", 0.4284, 0.5955, 0.7005], ["N", 0.6342, 0.4388, 0.5292], ["O", 0.9722, 0.5879, 0.6787], ["Mg", 0.3796, 0.9132, 0.6518], ["O", 0.6664, 0.2372, 0.4453], ["Mg", 0.1316, 0.1549, 0.8525], ["Mg", 0.9096, 0.7352, 0.6469], ["N", 0.3571, 0.1018, 0.6727], ["N", 0.1965, 0.8068, 0.8053], ["O", 0.8601, 0.3688, 0.426], ["Mg", 0.4351, 0.251, 0.707], ["O", 0.3863, 0.3613, 0.4116], ["O", 0.1371, 0.0397, 0.6022], ["Mg", 0.5497, 0.7432, 0.6307], ["N", 0.9599, 0.5094, 0.8799], ["Mg", 0.0166, 0.5751, 0.5161], ["Mg", 0.2067, 0.4116, 0.7065], ["Mg", 0.8906, 0.867, 0.9277], ["Mg", 0.1728, 0.2631, 0.7673], ["O", 0.6265, 0.6299, 0.9969], ["O", 0.4471, 0.3066, 0.9621], ["N", 0.1439, 0.1614, 0.9841], ["O", 0.7642, 0.7451, 0.9092], ["O", 0.3865, 0.7973, 0.6048], ["N", 0.2384, 0.8346, 0.6906], ["N", 0.6988, 0.7189, 0.4552], ["Mg", 0.4938, 0.0016, 0.7172], ["O", 0.4937, 0.1894, 0.5037], ["Mg", 0.1647, 0.8268, 0.4931], ["N", 0.6014, 0.1178, 0.9814], ["Mg", 0.0466, 0.8766, 0.8453], ["Mg", 0.8819, 0.075, 0.8564], ["O", 0.2341, 0.4939, 0.9535], ["N", 0.2974, 0.9793, 0.9522], ["Mg", 0.2718, 0.6617, 0.6172], ["O", 0.4175, 0.919, 0.7634], ["Mg", 0.2605, 0.3032, 0.9545], ["O", 0.371, 0.5377, 0.5864], ["Mg", 0.7662, 0.5386, 0.57], ["Mg", 0.1566, 0.3325, 0.4943], ["Mg", 0.8595, 0.3501, 0.9172], ["Mg", 0.4428, 0.3457, 0.4759], ["Mg", 0.6339, 0.5725, 0.4838], ["Mg", 0.7344, 0.7999, 0.5631], ["O", 0.3751, 0.2626, 0.5979], ["N", 0.3599, 0.1158, 0.8365], ["O", 0.0803, 0.2979, 0.6318], ["Mg", 0.337, 0.6108, 0.4814], ["N", 0.8713, 0.679, 0.5364], ["O", 0.5693, 0.1495, 0.7441], ["Mg", 0.8908, 0.9809, 0.7056], ["Mg", 0.6818, 0.4724, 0.6711], ["Mg", 0.4997, 0.1706, 0.6327], ["Mg", 0.7603, 0.2601, 0.6171], ["O", 0.2065, 0.675, 0.525], ["Mg", 0.4372, 0.8272, 0.9032], ["Mg", 0.6387, 0.6529, 0.9361], ["O", 0.2768, 0.7346, 0.9035], ["Mg", 0.5703, 0.8232, 0.4841], ["O", 0.8877, 0.7921, 0.8322], ["N", 0.7588, 0.4908, 0.9513], ["O", 0.475, 0.6953, 0.5127], ["O", 0.3078, 0.438, 0.4995], ["Mg", 0.2342, 0.1778, 0.6272], ["O", 0.5057, 0.0016, 0.906], ["O", 0.7815, 0.9927, 0.9519], ["O", 0.8259, 0.3465, 0.8113], ["O", 0.0256, 0.0422, 0.825], ["Mg", 0.7249, 0.9676, 0.6443], ["Mg", 0.7309, 0.3046, 0.5002], ["Mg", 0.2816, 0.9893, 0.7974], ["O", 0.4993, 0.5168, 0.4492], ["Mg", 0.8437, 0.8162, 0.4912], ["Mg", 0.057, 0.7452, 0.7728], ["O", 0.8535, 0.1086, 0.7514], ["O", 0.5918, 0.6325, 0.6789], ["O", 0.7075, 0.616, 0.8191], ["O", 0.4232, 0.6468, 0.7573], ["Mg", 0.6593, 0.7913, 0.7031], ["N", 0.3349, 0.3403, 0.7479], ["Mg", 0.4139, 0.4761, 0.7783], ["N", 0.5589, 0.905, 0.6669], ["O", 0.6265, 0.1603, 0.5889], ["O", 0.6734, 0.8543, 0.7601], ["Mg", 0.5182, 0.9992, 0.8457]]}, "definitions": "The barrier for holes is the channel's valence edge less the insulator's, and that for electrons is the insulator's conduction edge less the channel's. By our own rule, the glass's valence edge passes over one filled level for every 20 anions, which in oxides usually puts it 0.2 to 0.7 eV under the highest, and with nitrogen can put it further. Its conduction edge passes over up to as many empty levels that are spread over fewer than ten atoms.", "notes_on_the_results": {"why_null": "Most of this design's stacks have no gap, so charge can cross their interfaces and pin the line-up. The mean barriers are left null, as are those of each stack with no gap."}, "run_times": ["r²SCAN and HSE06 on the channel's crystal in our DFT code (8 atoms): 26 s on 16 vCPUs (Intel Xeon).", "melt, quench and vibrations of the glass with PET-MAD, 6 runs (140 atoms): 3,152 to 3,461 s each on 4 vCPUs (AMD EPYC).", "r²SCAN relaxation of the glass in our DFT code, 6 runs (140 atoms): 93 to 361 s each on 16 vCPUs (AMD EPYC).", "levels of the glass in our DFT code, once with HSE06 and twice with dielectric-dependent PBE0, 6 runs (140 atoms): 344 to 725 s each on 16 vCPUs (AMD EPYC, Intel Xeon).", "melt and quench of the insulator on the channel with PET-MAD, 10 runs (257 atoms): 597 to 1,260 s each on 16 vCPUs (AMD EPYC, Intel Xeon).", "r²SCAN relaxation of the stack in our DFT code, 10 runs (257 atoms): 114 to 288 s each on 16 vCPUs (AMD EPYC, Intel Xeon)."]}